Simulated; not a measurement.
{"formula": "Ba2BiZnO6", "space_group": "Fm-3m", "property": "magnetic ground state among collinear orders", "method": {"name": "r²SCAN", "program": "dft", "known_error": "On oxides and halides that come out as metals without a U in our tests, it told rightly whether a magnet has a net moment or is an antiferromagnet in 25 of 44, and gave moments to 32 of 38 that have no magnetic order. Its competing phases and elements may have used any of our builds. Put on one zero, their energies agreed within 0.13 meV per atom in nine of ten, but about one magnetic run in fifty ended in another state."}, "notes": ["The moments are spins alone, and a site's is that within a sphere whose radius is about 0.4 of its atom's shortest bond.", "The values with spin–orbit coupling rest on a further run, with no atom moved and the spins started along c. All the others leave it out.", "r²SCAN can give a metal moments that are too large, or that the real one lacks, and can choose the wrong order."], "caution": "Some of these results are doubtful; see the notes after them.", "structure": {"cell": {"a": 8.306}, "sites": [["Ba", "8c", 0.25, 0.25, 0.25], ["Bi", "4a", 0, 0, 0], ["Zn", "4b", 0.5, 0.5, 0.5], ["O", "24e", 0.2522, 0, 0]], "relaxed_in": "r²SCAN", "starting_structure": "a calculated one from the Open Quantum Materials Database"}, "values": {"magnetic_order": "ferromagnetic", "kind_of_order_is_decided_in_this_method": true, "net_moment_μB_per_formula_unit": 0.97, "magnetisation_T": 0.079, "site_moments_μB": {"Zn": 0.09, "O": 0.15}, "spin_polarisation_at_fermi_level_percent": -78, "with_spin_orbit": {"net_spin_moment_μB_per_formula_unit": 0.75}, "without_it_on_the_same_k_points": {"net_spin_moment_μB_per_formula_unit": 0.76}, "list_of_orders": [{"order": "parallel spins", "energy_meV_per_magnetic_atom": 0}, {"order": "no moments", "energy_meV_per_magnetic_atom": 3.6}]}, "ground_state": {"method": "r²SCAN", "program": "dft", "energy_above_hull_meV_per_atom": 69}, "notes_on_the_results": {"notes": ["By their coarse meshes of k-points, the list's energies can be several meV off.", "The polarisation is averaged over about 0.1 eV, and is negative since it favours the minority spin.", "This is the lowest state found from ten collinear starts. The list's distances and energies, per Zn, are from rougher runs with fewer k-points, on the structure relaxed from parallel spins. With the full k-points, and relaxed only where that promised a gain, the best other state lies 15.0 meV per Zn higher.", "The majority spin has a gap of 0.62 eV, with the Fermi level within 0.05 eV of its lower edge. The crystal's carriers and moments are those of holes in its anions' p bands. A functional without exact exchange spreads such holes too far, and so can a hybrid on the same symmetric structure. A real crystal would probably trap them, on single anions or in bonds between two, and not be a magnetic metal."]}}